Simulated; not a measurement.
{"formula": "BiMnS2Br", "space_group": "C2/m", "property": "orbital make-up of the electronic states", "method": {"name": "r²SCAN, with Löwdin's projections of the states", "program": "our DFT code", "known_error": "In our tests on 61 crystals, our DFT code and VASP agreed within 0.05 eV on a centre and 1 point on a share nine times in ten, but another choice of orbitals often changes a share by 10 to 60% of itself, and typically moves a centre by 0.1 eV, or by 0.3 for an early metal's d and 0.7 for a metal's p."}, "notes": ["Our DFT code projects the states on free atoms' orbitals, made orthogonal by Löwdin's method, and our own script averages over energy, so counts and shares are approximate.", "A shell's centre is the mean energy of the middle 80% of its filled states, over all its element's atoms, and its marks are the means around their 10% and 90% points. Its count includes its share of the bonds, so a formally empty shell has one too.", "The shares of the highest filled and the lowest empty state are means over any states that are degenerate with them. Those within 0.3 eV can differ, since a flatter band nearby can outweigh that state.", "The rest of the states lies in shells that aren't named, such as most elements' outer s, or in no orbital, as between the atoms. Most metals' empty p shells aren't projected on, so their neighbours' counts and shares take in part of that weight.", "These states are calculated without spin–orbit coupling, which would split Bi 6p and Br 4p.", "The remaining notes are on the crystal's structure and ground state.", "Without spin–orbit coupling, the gap in r²SCAN of a compound of Pb, Bi or Po can be far wider than the real one, as it is in PbTe and Bi₂Te₃.", "With spin–orbit coupling a gap in r²SCAN is usually too narrow, so it needn't be nearer the real one than the gap without.", "r²SCAN can choose the wrong magnetic order, or give one to a crystal that really has none."], "values": {"filled_shells": {"Bi 6s": {"electrons_per_atom": 1.9, "centre_eV": -10.49, "lower_mark_eV": -14.1, "upper_mark_eV": -4.5}, "Bi 6p": {"electrons_per_atom": 2.2, "centre_eV": null, "lower_mark_eV": null, "upper_mark_eV": -1.8}, "Mn 3d": {"electrons_per_atom": 5.3, "centre_eV": -2.73, "lower_mark_eV": -4.1, "upper_mark_eV": -0.8}, "S 3p": {"electrons_per_atom": 4.8, "centre_eV": -2.9, "lower_mark_eV": -5.2, "upper_mark_eV": -1.0}, "Br 4p": {"electrons_per_atom": 5.6, "centre_eV": -2.87, "lower_mark_eV": -4.6, "upper_mark_eV": -1.3}}, "shares_within_0.3_eV_of_the_valence_band_top_percent": {"S 3p": 56, "Mn 3d": 33, "Br 4p": 4, "Bi 6p": 2, "Bi 6s": 1, "the rest": 4}, "shares_within_0.3_eV_of_the_conduction_band_bottom_percent": {"Bi 6p": 58, "S 3p": 14, "Mn 3d": 10, "Br 4p": 2, "Bi 6s": 1, "the rest": 15}, "shares_of_the_highest_filled_state_percent": {"S 3p": 63, "Mn 3d": 29, "Br 4p": 2, "Bi 6s": 2, "Bi 6p": 1, "the rest": 3}, "shares_of_the_lowest_empty_state_percent": {"Bi 6p": 68, "S 3p": 8, "Mn 3d": 3, "Br 4p": 2, "Bi 6s": 1, "the rest": 19}}, "structure": {"cell": {"a": 12.711, "b": 3.938, "c": 9.492, "beta": 91.71}, "sites": [["Bi", "4i", 0.287, 0, 0.1975], ["Mn", "2a", 0, 0, 0], ["Mn", "2c", 0, 0, 0.5], ["S", "4i", 0.0709, 0, 0.7552], ["S", "4i", 0.3629, 0, 0.9462], ["Br", "4i", 0.3652, 0, 0.5633]], "relaxed_in": "r²SCAN", "starting_structure": "a calculated one from the Materials Project"}, "ground_state": {"method": "r²SCAN", "program": "our DFT code", "energy_above_hull_meV_per_atom": 0, "magnetic_order": "antiferromagnetic"}, "notes_on_the_results": {"notes": ["Part of Bi 6p lies far down, among the s bands, which pull its lower mark down to −12.4 eV, and can pull its centre too, which comes out at −4.51 eV, so neither is given as a value.", "Energies are from the valence-band top, and states are counted down to −12 eV, or −17 for Bi 6s, Bi 6p, S 3p and Br 4p. A shell may have gaps between its marks, so its centre is a mean and needn't be a level. Weight in a distant band can pull a mark far out, and the centre too."]}, "run_times": {"this_property": ["Our DFT code, r²SCAN single point with density of states (20 atoms, 48 k-points, 432-point k-mesh for the density of states, spin-polarised): 88 s on 16 vCPUs (AMD EPYC)."]}}